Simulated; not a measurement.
{"fragment": "Mo(N(CH3)2)4", "formula": "MoC8H24N4", "covered_by": "O*, 8 in the cell, or 4.6 a nm²", "face": "Mo(110)", "about": "Part of a network of reactions for the thermal atomic layer deposition of Mo on itself. The slab was cut from the crystal at rev-vdW-DF2's lattice (a = 3.149 Å), and is 6.7 Å thick, with its lowest 50% of atoms held. In rev-vdW-DF2's tests of this slab with Cl, CO and an adatom, a finer k-mesh than the energies' moved an energy of adsorption by up to 0.03 eV (1.5%), a wider cell (where the site was the same) by 0.02 eV (0.8%), and more held layers by 0.02 eV (0.9%), where the percentages are of those energies' mean size. ", "method": "Plane-wave PAW DFT in our DFT code. rev-vdW-DF2 made the structures and vibrations, from starts that learned potentials proposed, and r²SCAN+rVV10, optB88-vdW and RPBE are single points on those structures. optB88-vdW is close kin to rev-vdW-DF2, so their agreement shows little. RPBE has no dispersion, so it binds large fragments too weakly, to the slab and to each other. A star marks what is adsorbed. Energies are electronic, with no zero-point energy unless they say so. PET-MAD ran with D3 dispersion. The slab is Mo100, with its lowest 50 atoms held, in a cell of 1.75 nm² by 25 Å, with a dipole correction. Its k-mesh is 2×2 shifted for structures and 3×3 for energies, which are extrapolated from a Gaussian smearing of 0.2 eV. Each energy had a search for lower electronic states. rev-vdW-DF2's also tested for a magnet, and the other methods have spin only where it found one. In a bond or a structure the slab's atoms are marked (s) and the layer's (l), and z is from the slab's highest atom under the layer alone. Atoms count as bonded within 1.22 times the sum of their covalent radii plus 0.1 Å, and hollows of different stacking aren't told apart. Wavenumbers are with the slab held still, so by the reduced mass the stretch of a bond to one of its atoms is too low, by up to about half where that atom is much the lighter. The layer is held still too, so the stretch of a heavy atom's bond to one of its light atoms can be several times too low. The layer's copies are spectators, and whatever the equation names is added to them. Every structure has that same count, which stay whole on the slab but are arranged anew, and its energy is taken against the layer alone, as its own search arranged it, which needn't be the lowest way. What is added can squeeze the spectators into the rest of a small cell, which can cost more than on a wide face at this coverage. Only a metal atom that is added, bare or in a complex, may bond to spectators, and not if one of its ligands is their like. Any other bond to one counts as another species, and so as another step. Whether such a layer would form, or last at a process's temperature, isn't tested here.", "the_layer_alone_in_rev-vdW-DF2": {"copies_by_their_bonds": {"O to 3 Mo": 8}}, "known_errors": ["Against 9 binding energies of H, O and small molecules on Ru, Rh and Ir, derived from measurements, the mean absolute error was 0.33 eV (29% of the mean size) in rev-vdW-DF2, 0.49 (43%) in r²SCAN+rVV10, 0.33 (29%) in optB88-vdW and 0.29 (25%) in RPBE. In rev-vdW-DF2, all of them were too strong. RPBE's error is mostly that of NH₃ and two alkanes, which it binds too weakly or not at all. In rev-vdW-DF2, 7 differences between them of over 0.2 eV (0.61 on average) were 25% off, and 100% had the right sign. So rev-vdW-DF2 missed our pass mark (0.2 eV and 25%, with differences under 50% off and 85% right in sign). Trends between faces are barely tested. No measured case had a halogen, a precursor or a large ligand, or was on Mo or a compound.", "In all 26 whole reactions that were checked against tabulated enthalpies (of metal halides, carbonyls and RuO₄), all four methods put the way from the gaseous precursor to the film too far uphill, by a mean 1.6 to 1.9 eV a molecule (47% to 57% of the mean size). Their spread doesn't show this error, and how it's shared among the steps is unknown.", "That check is of clean faces. Among spectators only two values were checked, water's binding among O on Ru and CO's barrier to burning among O on Rh (with 0.44 of a layer, against the measured 0.5), and the mean absolute error was 0.18 eV (20% of the mean size) in rev-vdW-DF2, 0.33 (37%) in r²SCAN+rVV10, 0.18 (21%) in optB88-vdW and 0.27 (30%) in RPBE. These are too few for a pass.", "A lower arrangement may exist. A fragment that is no step's reactant has seldom had such a start.", "Of 161 random states and tops on covered faces, a search twice as long from another seed found one lower by over 0.1 eV for 29 (18%), by 1.12 eV at most, and only a higher one for 25. It found one for 1 of the 2 that had none.", "In 14 random cases with no spin in the narrower cells, VASP's r²SCAN+rVV10 gave the saddles' heights over their two ends within 0.008 eV of this program's on average (1.0% of their mean size), and 0.04 eV at worst."], "search": "The learned potential PET-MAD relaxed 56 starts, and then 48 changes to the lowest. The starts brought the free molecule down onto the layer or into a hole in it, or took its poses from the clean face, so a lower form may lie behind a barrier. Another learned potential relaxed the lowest again. DFT relaxed 3 of the proposed structures.", "reaction": "Mo(N(CH3)2)4(g) → Mo(N(CH3)2)4*", "its_energy_eV": {"covered": {"rev-vdW-DF2": -3.59, "r²SCAN+rVV10": -4.01, "optB88-vdW": -3.59, "RPBE": -0.07, "range": "3.94 eV, 140% of their mean size (0.42 eV without RPBE)", "signs": "agree"}, "clean": {"rev-vdW-DF2": -4.01, "r²SCAN+rVV10": -4.4, "optB88-vdW": -3.98, "RPBE": -0.48}}, "rise_from_the_clean_face_eV": {"rev-vdW-DF2": 0.42, "r²SCAN+rVV10": 0.39, "optB88-vdW": 0.39, "RPBE": 0.4, "range": "0.03 eV, 7% of their mean size (0.03 eV without RPBE)", "signs": "agree"}, "entrance": "PET-MAD pressed the molecule through the layer onto the slab and lifted it off in several ways, and DFT relaxed only the highest point of the lowest one or two, with the height of its centre held and springs that keep its bonds from stretching far, which can raise it. A point whose layer then moved by over 0.8 Å is passed over, so the easiest way in may be lower. It lay 3.4 Å from the slab, and at -1.11 eV against the free molecule in rev-vdW-DF2. So no clear barrier over the gas was seen, but the potential may hide one further in.", "in_rev-vdW-DF2": {"bonded": "Mo to 3 Mo; N to 1 Mo (×3)", "bonded_on_the_clean_face": "Mo to 4 Mo; N to 1 Mo (×3)", "bonds_to_the_slab_Å": {"Mo1–Mo(s)": [2.72, 2.88, 2.93], "N6–Mo(s)": [2.23], "N15–Mo(s)": [2.23], "N24–Mo(s)": [2.19]}, "own_bonds_Å": {"Mo1–N6": 2.1, "C2–N6": 1.47, "N6–C7": 1.48, "Mo1–N15": 2.09, "C11–N15": 1.48, "N15–C16": 1.48, "Mo1–N24": 2.16, "C20–N24": 1.48, "N24–C25": 1.47, "Mo1–N33": 2.03, "C29–N33": 1.46, "N33–C34": 1.45}, "bader_charge_e": -0.37, "bader_charges_e": {"Mo1": 1.38, "C2": 0.28, "N6": -1.09, "C7": 0.29, "C11": 0.28, "N15": -1.09, "C16": 0.27, "C20": 0.28, "N24": -1.07, "C25": 0.28, "C29": 0.32, "N33": -1.03, "C34": 0.34}, "work_function_eV": {"the_layer_alone": 5.01, "with_it": 3.61}, "wavenumbers_cm-1": "59 62 78 85 106 115 124 134 144 161 171 180 188 206 208 221 226 240 240 245 260 267 271 287 295 301 318 333 341 345 368 412 461 471 475 510 515 519 533 873 882 893 916 976 982 983 1017 1020 1039 1045 1049 1070 1075 1081 1089 1094 1101 1109 1116 1165 1167 1172 1207 1331 1360 1363 1368 1373 1377 1383 1392 1396 1402 1407 1410 1412 1415 1416 1418 1424 1430 1435 1443 1446 1452 1456 1463 2633 2640 2812 2856 2861 2863 2878 2886 2887 2895 2916 2922 2934 2935 2942 2965 2986 2998 3025 3043 3044 3048 3063 3106", "to_the_nearest_spectators_Å": ["H3–O(l) 2.27", "H12–O(l) 2.48", "H21–O(l) 2.56"], "structure_Å": "Mo1 0.00 0.00 2.41; C2 -0.75 2.97 2.71; H3 -1.76 2.61 2.47; H4 -0.63 3.98 2.22; H5 -0.67 3.17 3.79; N6 0.31 2.07 2.23; C7 1.55 2.52 2.89; H8 1.72 3.59 2.68; H9 2.43 1.98 2.52; H10 1.49 2.38 3.99; C11 -1.83 -2.34 2.95; H12 -2.84 -2.77 2.89; H13 -1.14 -3.04 2.46; H14 -1.54 -2.25 4.02; N15 -1.82 -1.02 2.28; C16 -2.92 -0.24 2.90; H17 -3.89 -0.63 2.54; H18 -2.87 0.82 2.62; H19 -2.90 -0.35 4.00; C20 1.66 -2.63 2.81; H21 2.52 -3.22 2.44; H22 1.71 -2.66 3.91; H23 0.74 -3.13 2.49; N24 1.75 -1.26 2.26; C25 3.08 -0.77 2.63; H26 3.33 -0.91 3.69; H27 3.86 -1.38 2.09; H28 3.22 0.29 2.37; C29 -0.73 0.78 5.18; H30 -1.50 1.23 4.53; H31 -1.25 0.16 5.93; H32 -0.24 1.61 5.73; N33 0.24 -0.01 4.43; C34 1.21 -0.50 5.39; H35 0.70 -1.10 6.18; H36 1.97 -1.13 4.93; H37 1.72 0.34 5.90; Mo(s) -1.48 -1.01 0.09; Mo(s) 1.20 -0.97 0.17; Mo(s) 0.40 1.61 0.06; O(l) -3.57 2.39 1.12; O(l) -4.58 -2.63 1.12; O(l) 1.77 -5.28 1.11"}, "doubts": ["Some of these results are doubtful; see the notes after them."], "notes_on_the_results": {"doubts": ["In rev-vdW-DF2 1 of 4 starts of Mo(N(CH3)2)4* on the clean face didn't stay as they were. The lowest of those became Mo(N(CH3)2)3* + N(CH3)2*, 0.15 eV above the given state, which may be short-lived."]}, "run_times": ["a search for a fragment's layers with the learned potential PET-MAD (137 atoms): 3,365 s on 16 vCPUs (AMD EPYC).", "anneals by molecular dynamics, and relaxations with a learned potential, and not DFT (108 atoms): 168 s on one shared H100.", "relaxations with a learned potential, and not DFT, 2 runs (108 to 145 atoms): 2 s each on one shared H100.", "rev-vdW-DF2 relaxation of a slab in our DFT code, 7 runs (108 to 145 atoms): 84 to 858 s each on 16 vCPUs (AMD EPYC, Intel Xeon).", "rev-vdW-DF2 single point on a slab in our DFT code, with a search for lower electronic states, 4 runs (108 atoms): 52 to 416 s each on 16 vCPUs (AMD EPYC).", "a search for a fragment's poses with the learned potential PET-MAD (137 atoms): 849 s on 16 vCPUs (AMD EPYC).", "a search for a fragment's poses among spectators with the learned potential PET-MAD (145 atoms): 1,673 s on 16 vCPUs (Intel Xeon).", "r²SCAN+rVV10 single point on a slab in our DFT code, with a search for lower electronic states, 3 runs (108 to 145 atoms): 337 to 462 s each on 16 vCPUs (AMD EPYC).", "optB88-vdW single point on a slab in our DFT code, with a search for lower electronic states, 3 runs (108 to 145 atoms): 77 to 135 s each on 16 vCPUs (AMD EPYC).", "RPBE single point on a slab in our DFT code, with a search for lower electronic states, 3 runs (108 to 145 atoms): 122 to 165 s each on 16 vCPUs (AMD EPYC, Intel Xeon).", "a run of our DFT code that needed more memory, 2 runs (108 to 145 atoms): 287 to 397 s each on 16 vCPUs (AMD EPYC).", "rev-vdW-DF2 single point on a slab in our DFT code, with a search for lower electronic states, 3 runs (108 to 145 atoms): 292 to 2,527 s each on 32 vCPUs (AMD EPYC, Intel Xeon).", "rev-vdW-DF2 force constants of an adsorbate by finite differences in our DFT code, 7 runs (145 atoms): 969 to 4,667 s each on 16 vCPUs (AMD EPYC, Intel Xeon).", "rev-vdW-DF2 relaxation with a molecule's height held in our DFT code, with the learned potential PET-MAD choosing the steps, 2 runs (145 atoms): 1,655 to 2,468 s each on 16 vCPUs (AMD EPYC, Intel Xeon).", "r²SCAN+rVV10 single point on a slab in our DFT code, with a search for lower electronic states (145 atoms): 1,312 s on 32 vCPUs (Intel Xeon).", "optB88-vdW single point on a slab in our DFT code, with a search for lower electronic states (145 atoms): 1,597 s on 32 vCPUs (Intel Xeon).", "RPBE single point on a slab in our DFT code, with a search for lower electronic states (145 atoms): 984 s on 32 vCPUs (Intel Xeon)."]}